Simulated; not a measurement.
{"formula": "Cr3NiRh4", "space_group": "I4/mmm", "property": "Bader charges", "method": {"name": "r²SCAN, with Bader's analysis of the density", "program": "our DFT code", "known_error": "In our tests on over 100 crystals, our DFT code's and VASP's mean charges of an element differed by 0.01 e in the median, and by about 0.3 e at most, in perchlorates, where our DFT code's match a calculation with all the electrons."}, "notes": ["Sites are numbered by element in the order of the structure's list, and are given only where an element's atoms differ by 0.05 e or more.", "A Bader charge is not an oxidation state: in a salt it's usually smaller, and in an alloy it also counts how the atoms share the space.", "Our own script averages the atoms' charges, and gives any maximum of the density on a bond between two like atoms of a non-metal or metalloid to those atoms.", "Electrons between the atoms, as in an electride, count as an atom's unless the density has a maximum there.", "The remaining notes are on the crystal's structure and ground state.", "r²SCAN puts the magnetic metals Cr, Fe and Co too low in energy beside many of their compounds, so one that has been made can seem unstable, most of all where that element is among its competing phases.", "r²SCAN can give a metal moments that are too large, or that the real one lacks, and can choose the wrong order.", "r²SCAN's large moments on Cr made several metals' volumes over 5% too large in our tests."], "values": {"mean_charges_e": {"Cr": 0.86, "Ni": 0.0, "Rh": -0.65}, "charges_of_unlike_sites_e": {"Cr1": 0.95, "Cr2": 0.82}, "mean_basin_volumes_Å3": {"Cr": 10.1, "Ni": 11.2, "Rh": 16.0}}, "structure": {"cell": {"a": 3.8, "c": 14.576}, "sites": [["Cr", "2a", 0, 0, 0], ["Cr", "4e", 0, 0, 0.2506], ["Ni", "2b", 0, 0, 0.5], ["Rh", "8g", 0, 0.5, 0.1227]], "relaxed_in": "r²SCAN", "starting_structure": "a calculated one from the Alexandria database"}, "ground_state": {"method": "r²SCAN", "program": "our DFT code", "energy_above_hull_meV_per_atom": 28, "magnetic_order": "antiferromagnetic"}, "run_times": {"this_property": ["Our DFT code, r²SCAN single point with Bader charges (16 atoms, 486 k-points, spin-polarised): 46 s on 16 vCPUs (Intel Xeon)."]}}